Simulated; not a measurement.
{"material": "HfO2 with Al on 6.25% of the cation sites, Ce on 3.12% of the cation sites and compensating vacancies on 1.56% of the O sites, stress-free", "series": ["Fluorite oxides with 2 Al on cation sites, 1 Ce on cation sites and 1 anion vacancy, in a cell of 32 formula units, stress-free: the host changes", "HfO2 with 2 Al on cation sites, 1 X on cation sites and 1 anion vacancy, in a cell of 32 formula units, stress-free: the element X changes", "HfO2 with 2 X on cation sites, 1 Ce on cation sites and 1 anion vacancy, in a cell of 32 formula units, stress-free: the element X changes", "HfO2 with 2n Al on cation sites, n Ce on cation sites and n anion vacancies, in a cell of 32 formula units, stress-free: the number n changes"], "method": "Plane-wave PAW DFT in our DFT code, with static nuclei, in a neutral periodic cell of 32 formula units, Hf29Al2CeO63. Structures were searched with the learned potential PET-MAD, which also proposed the steps, and relaxed on r²SCAN+rVV10's forces at the k-point (¼, ¼, ¼). Values in r²SCAN, PBEsol and LDA are each relaxed again in that functional, on its own lattice, and HSE06's are single points on the r²SCAN+rVV10 structures. Energies, gaps and charges are taken on four k-points that include Γ, after a search for lower electronic states, which also tries spin in the main method, and in the others if the gap is narrow. A gap is between the last filled and the first empty level there, a defect's included. The smooth cutoff is centred at 570 eV, or 510 eV in HSE06. The cell's edges are free and its angles held. The polar phase's long axis is a, its polar and spacer layers alternate along b, and its polar axis is c. Space groups are those of the pure oxides. The starting state was tested for a plateau by relaxing its atoms further, towards 0.001 eV/Å, and then its cell if they moved, and any fall of over 0.5 meV per formula unit was kept. The reversed states and any minimum on a route weren't tested so. The cations are in one fixed quasi-random arrangement. Coordinations are Hoppe's effective ones, with their weighted bond lengths. The dopants' and vacancies' sites aren't searched again in the reversed state, so it can differ in energy. Uniform reversal is a climbing elastic band on which the rows of anions along c are held in step, as is the ions' net shift along a and b. The atoms are otherwise free. A barrier is its top over the starting state. That top wasn't tested for a second unstable direction, so a lower way may lie beside it. The polarisation is half the charge that a reversal moves along c, by Berry phases. Those phases, and the images' and the reversed state's energies, are at (¼, ¼, ¼). The steepest slope is the field along c at which the band's own path would run downhill throughout. Nothing is relaxed in a field, so it only estimates the intrinsic coercive field. Real films switch by nuclei and moving walls, at lower fields. The free path holds no atoms, and its barrier depends on the cell's size. It was searched with PET-MAD, on which its way between the saddles rests. The other methods have only the saddle that is highest in the main one.", "known_errors": ["The checks against measurements give mean differences, for r²SCAN+rVV10 unless another method is named. Our marks were set beforehand. A value's is in brackets, and changes between compositions or stresses have to be within 50% of their size, with 80% going the right way.", "The polarisation by the tetragonal route, against spontaneous ones inferred from Y-doped HfO2 films: 12% off on 3 values (mark 20%). This met our marks.", "That polarisation, against √3 times the remanent one of (111) HfO2 films with Ce, Y or Zr: 2.1 times as large on 5 values (mark 20%); the changes are 46% off; 2 of 2 go the right way. This missed our marks. A remanent value counts only the part of a film that is polar and switches.", "The steepest slope of a uniform reversal's energy against its polarisation, on the route where it's least, against the coercive fields along c of (111) HfO2 films with Ce, Y or Zr: 7.7 times as large on 5 values (mark 50%). This missed our marks. Films switch by nuclei and moving walls.", "Barriers have no measured values. Other dopants weren't checked, nor the effects of vacancies or strain.", "VASP's r²SCAN+rVV10 differs by 4% on 22 barriers (of 74 meV per formula unit on average).", "In undoped crystals, on 24 barriers (of 106 meV per formula unit on average), the differences from the RPA are 5% for r²SCAN+rVV10, 7% for r²SCAN, 5% for PBEsol, 9% for LDA and 12% for HSE06.", "The free path is searched twice, the second time harder, and the lower sound one is kept. ", "Our DFT code warns that the Berry phases' mesh is coarse, but 2×2×4 k-points changed 15 polarisations by 0.3% at most.", "Another quasi-random arrangement of the dopants changed 48 uniform barriers by 11% on average, and 37 meV per formula unit at most."], "starting_state": {"r²SCAN+rVV10": {"a_b_c_A": [5.229, 5.013, 5.032], "volume_per_cation_site_A3": 32.98, "by_element": {"Al": {"coordination": 5.7, "bond_A": 1.955, "bader_charge_e": 2.6}, "Hf": {"coordination": 6.6, "bond_A": 2.123, "bader_charge_e": 2.73}, "Ce": {"coordination": 5.8, "bond_A": 2.239, "bader_charge_e": 2.37}, "O": {"coordination": 3.3, "bond_A": 2.113, "bader_charge_e": -1.38}}, "mean_anion_shifts_from_fluorite_A": {"tetragonal_along_a": 0.363, "polar_along_c": 0.249, "antipolar_along_c": 0.288}}, "gap_eV": {"r²SCAN+rVV10": 1.96, "HSE06": 3.47}}, "uniform_reversal": {"by the tetragonal structure": {"motion": "The threefold oxygens go back through their fluorite sites, and the same layers end polar.", "barrier_meV_per_formula_unit": {"r²SCAN+rVV10": 51.0, "r²SCAN": 44.5, "PBEsol": 47.6, "LDA": 52.1, "HSE06": 40.1}, "polarisation_uC_per_cm2": {"r²SCAN+rVV10": 46.0, "r²SCAN": 43.5, "PBEsol": 46.3, "LDA": 49.0}, "steepest_slope_as_a_field_there_and_back_MV_per_cm": {"r²SCAN+rVV10": [13.7, 10.9], "r²SCAN": [13.0, 9.6], "PBEsol": [12.9, 10.8], "LDA": [15.5, 11.7]}, "reversed_state's_energy_meV_per_formula_unit": {"r²SCAN+rVV10": 19.3, "r²SCAN": 16.8, "PBEsol": 16.7, "LDA": 19.0}, "r²SCAN+rVV10": {"tetragonal_minimum": "a distorted one, in which only 47% of the Hf and Zr that could have eight bonds keep them", "anions'_mean_travel_against_the_cations_A": 0.498, "effective_charge_of_an_anion_over_that_travel_e": -1.93, "images": {"charge_switched_uC_per_cm2": [0.0, 6.6, 14.0, 21.6, 30.3, 37.3, 43.4, 50.2, 58.1, 69.5, 77.3, 85.1, 91.9], "energy_meV_per_formula_unit": [0.0, 10.1, 29.6, 36.5, 31.8, 19.0, 10.6, 23.6, 42.2, 51.4, 45.7, 29.6, 19.3], "largest_force_left_eV_per_A": 0.06}}, "top": {"r²SCAN+rVV10": {"a_b_c_A": [5.245, 5.041, 5.048], "volume_per_cation_site_A3": 33.36, "by_element": {"Al": {"coordination": 4.4, "bond_A": 1.86, "bader_charge_e": 2.59}, "Hf": {"coordination": 6.2, "bond_A": 2.113, "bader_charge_e": 2.73}, "Ce": {"coordination": 6.2, "bond_A": 2.249, "bader_charge_e": 2.39}, "O": {"coordination": 3.1, "bond_A": 2.096, "bader_charge_e": -1.38}}, "mean_anion_shifts_from_fluorite_A": {"tetragonal_along_a": 0.34, "polar_along_c": -0.123, "antipolar_along_c": -0.121}}, "gap_eV": {"r²SCAN+rVV10": 2.24, "HSE06": 3.78}}}, "with the layers changing roles": {"motion": "The spacer layers turn polar as the polar ones turn into spacers. Halfway is the Pbcn structure, or the tetragonal one where the antipolar shift vanishes.", "barrier_meV_per_formula_unit": {"r²SCAN+rVV10": 78.4, "r²SCAN": 54.4, "PBEsol": 75.1, "HSE06": 44.4}, "HSE06_along_the_band": {"about": "The r²SCAN+rVV10 top is image 8, where the start is 0. HSE06 was run on each inner image whose r²SCAN+rVV10 energy over the start is positive and exceeds 80% of HSE06's at that top, and its highest counts as its top. Its own path wasn't relaxed.", "energy_by_image_meV_per_formula_unit": {"2": 25.7, "3": 38.8, "4": 35.1, "5": 26.4, "6": 22.2, "7": 31.0, "8": 40.6, "9": 44.4, "10": 33.9}}, "another_way": "In r²SCAN+rVV10 this band keeps an antipolar shift halfway, as the Pbcn structure does. A second band to the same state, begun by the tetragonal structure, has a barrier of 61.2 meV per formula unit. So this route's other values aren't for the lowest way to that state.", "polarisation_uC_per_cm2": {"r²SCAN+rVV10": 46.7, "r²SCAN": 44.5, "PBEsol": 46.8, "LDA": 49.3}, "steepest_slope_as_a_field_there_and_back_MV_per_cm": {"r²SCAN+rVV10": [15.8, 10.6], "r²SCAN": [12.3, 8.2], "PBEsol": [15.1, 10.4]}, "reversed_state's_energy_meV_per_formula_unit": {"r²SCAN+rVV10": 18.6, "r²SCAN": 18.6, "PBEsol": 16.7, "LDA": 16.4}, "no_field": "In LDA the band takes another way, or is too irregular for one.", "antipolar_shift_near_halfway_A": {"r²SCAN+rVV10": 0.36, "r²SCAN": 0.37, "PBEsol": 0.36, "LDA": 0.03}, "r²SCAN+rVV10": {"anions'_mean_travel_against_the_cations_A": 0.502, "effective_charge_of_an_anion_over_that_travel_e": -1.94, "images": {"charge_switched_uC_per_cm2": [0.0, 9.0, 19.1, 28.4, 36.7, 41.3, 45.4, 49.0, 54.4, 66.2, 77.7, 86.5, 93.4], "energy_meV_per_formula_unit": [0.0, 13.1, 44.7, 69.3, 76.6, 74.9, 74.1, 77.0, 78.8, 68.5, 46.1, 28.8, 18.6], "largest_force_left_eV_per_A": 0.06}}, "top": {"r²SCAN+rVV10": {"a_b_c_A": [5.488, 4.974, 5.107], "volume_per_cation_site_A3": 34.85, "by_element": {"Al": {"coordination": 5.8, "bond_A": 1.953, "bader_charge_e": 2.6}, "Hf": {"coordination": 5.7, "bond_A": 2.08, "bader_charge_e": 2.73}, "Ce": {"coordination": 5.2, "bond_A": 2.216, "bader_charge_e": 2.36}, "O": {"coordination": 2.9, "bond_A": 2.075, "bader_charge_e": -1.38}}, "mean_anion_shifts_from_fluorite_A": {"tetragonal_along_a": 0.48, "polar_along_c": -0.051, "antipolar_along_c": 0.317}}, "gap_eV": {"r²SCAN+rVV10": 2.05, "HSE06": 3.58}}}, "across the cation planes": {"motion": "The threefold oxygens go on through a plane of cations, by the Pbcm structure. That moves charge the opposite way to the other two routes.", "barrier_meV_per_formula_unit": {"r²SCAN+rVV10": 164.5, "r²SCAN": 180.2, "PBEsol": 162.9, "LDA": 155.3, "HSE06": 193.6}, "polarisation_uC_per_cm2": {"r²SCAN+rVV10": 75.9, "r²SCAN": 77.1, "PBEsol": 75.6, "LDA": 75.7}, "steepest_slope_as_a_field_there_and_back_MV_per_cm": {"r²SCAN+rVV10": [16.3, 16.3], "r²SCAN": [17.6, 18.6], "PBEsol": [16.4, 16.3], "LDA": [16.7, 15.8]}, "reversed_state's_energy_meV_per_formula_unit": {"r²SCAN+rVV10": 18.2, "r²SCAN": 14.3, "PBEsol": 14.5, "LDA": 16.9}, "r²SCAN+rVV10": {"anions'_mean_travel_against_the_cations_A": 0.779, "effective_charge_of_an_anion_over_that_travel_e": -2.03, "images": {"charge_switched_uC_per_cm2": [0.0, 9.5, 23.3, 40.4, 58.4, 76.2, 101.9, 122.9, 138.2, 146.7, 151.7], "energy_meV_per_formula_unit": [0.0, 14.1, 59.5, 112.6, 152.0, 164.6, 139.6, 92.1, 53.6, 27.3, 18.2], "largest_force_left_eV_per_A": 0.04}}, "top": {"r²SCAN+rVV10": {"a_b_c_A": [5.239, 4.972, 4.924], "volume_per_cation_site_A3": 32.06, "by_element": {"Al": {"coordination": 5.2, "bond_A": 1.933, "bader_charge_e": 2.59}, "Hf": {"coordination": 6.3, "bond_A": 2.119, "bader_charge_e": 2.71}, "Ce": {"coordination": 5.6, "bond_A": 2.223, "bader_charge_e": 2.35}, "O": {"coordination": 3.1, "bond_A": 2.097, "bader_charge_e": -1.37}}, "mean_anion_shifts_from_fluorite_A": {"tetragonal_along_a": 0.384, "polar_along_c": 0.624, "antipolar_along_c": 0.632}}, "gap_eV": {"r²SCAN+rVV10": 1.98, "HSE06": 3.57}}}}, "easiest_uniform_route": {"r²SCAN+rVV10": "by the tetragonal structure", "r²SCAN": "by the tetragonal structure", "PBEsol": "by the tetragonal structure", "HSE06": "by the tetragonal structure", "note": "r²SCAN+rVV10 counts the second band with the layers changing roles. The other methods have only the first bands."}, "lowest_free_path_found": {"search": "PET-MAD relaxed 14 paths, towards 3 reversed states. The one that was kept, by its r²SCAN+rVV10 top, began as the route by the tetragonal structure, taken as a moving front. It has 4 high summits in PET-MAD, of which r²SCAN+rVV10 refined 1. No path began from the second, lower band with the layers changing roles, which might have led to a lower one.", "barrier_meV_per_formula_unit": {"r²SCAN+rVV10": 41.7, "r²SCAN": 36.4, "PBEsol": 37.6, "LDA": 37.4, "HSE06": 32.2}, "r²SCAN+rVV10": {"barrier_eV_per_cell": 1.33, "barrier_over_the_lowest_uniform_one": 0.82, "rows_of_oxygen_at_the_top": {"under a fifth of the way": 0, "on their way": 5, "over four fifths of the way": 3}}, "top": {"r²SCAN+rVV10": {"a_b_c_A": [5.224, 5.041, 5.047], "volume_per_cation_site_A3": 33.23, "by_element": {"Al": {"coordination": 4.8, "bond_A": 1.882, "bader_charge_e": 2.59}, "Hf": {"coordination": 6.3, "bond_A": 2.117, "bader_charge_e": 2.73}, "Ce": {"coordination": 6.4, "bond_A": 2.251, "bader_charge_e": 2.39}, "O": {"coordination": 3.1, "bond_A": 2.101, "bader_charge_e": -1.38}}, "mean_anion_shifts_from_fluorite_A": {"tetragonal_along_a": 0.326, "polar_along_c": -0.105, "antipolar_along_c": -0.108}}, "gap_eV": {"r²SCAN+rVV10": 2.3, "HSE06": 3.85}}}, "changes": {"from": "HfO2, stress-free", "the barrier to uniform reversal by the tetragonal structure, in meV per formula unit": {"r²SCAN+rVV10": -34.6, "r²SCAN": -40.1, "PBEsol": -32.2, "LDA": -26.8, "HSE06": -40.1, "methods_agree_on_the_sign": "yes"}, "the barrier to uniform reversal with the layers changing roles, in meV per formula unit": {"r²SCAN+rVV10": -14.4, "r²SCAN": -11.1, "PBEsol": -15.2, "HSE06": -7.6, "methods_agree_on_the_sign": "yes among these, but there is no value in LDA"}, "the barrier to uniform reversal across the cation planes, in meV per formula unit": {"r²SCAN+rVV10": -3.2, "r²SCAN": -1.8, "PBEsol": -7.6, "LDA": -10.9, "HSE06": -6.5, "methods_agree_on_the_sign": "too close to tell"}, "the barrier on the lowest free path found, in meV per formula unit": {"methods_agree_on_the_sign": "yes", "note": "The two paths lead to different reversed states, by different routes, which the methods can rank differently."}, "the polarisation that reverses by the tetragonal structure, in μC/cm²": {"r²SCAN+rVV10": -7.9, "r²SCAN": -8.7, "PBEsol": -8.1, "LDA": -7.9, "methods_agree_on_the_sign": "yes"}, "the polarisation that reverses across the cation planes, in μC/cm²": {"r²SCAN+rVV10": 7.7, "r²SCAN": 7.8, "PBEsol": 7.9, "LDA": 8.3, "methods_agree_on_the_sign": "yes"}}, "r²SCAN+rVV10_structure_at_the_top_by_the_tetragonal_structure": {"cell_A": [[10.489, 0.0, 0.0], [0.0, 10.082, 0.0], [0.0, 0.0, 10.096]], "fractional_positions": {"Al": "0.9911 0.9937 0.0273; 0.5116 0.5080 0.5158", "Hf": "0.9783 0.0073 0.5370; 0.0096 0.2323 0.2824; 0.0066 0.2328 0.7975; 0.9918 0.4922 0.0302; 0.9887 0.4984 0.5309; 0.0039 0.7586 0.2655; 0.0043 0.7461 0.7875; 0.2707 0.9944 0.2687; 0.2649 0.9989 0.7845; 0.2457 0.2364 0.0377; 0.2323 0.2266 0.5400; 0.2414 0.4860 0.7805; 0.2393 0.7481 0.0231; 0.2192 0.7489 0.5346; 0.5032 0.0065 0.0112; 0.4904 0.0046 0.5205; 0.5112 0.2590 0.2742; 0.4933 0.2649 0.7580; 0.4934 0.5144 0.0198; 0.5331 0.7506 0.2680; 0.4881 0.7339 0.7470; 0.7653 0.0069 0.2667; 0.7508 0.0188 0.7776; 0.7328 0.2612 0.0092; 0.7346 0.2500 0.5216; 0.7675 0.5044 0.2731; 0.7573 0.5141 0.7709; 0.7453 0.7584 0.0178; 0.7424 0.7471 0.5280", "Ce": "0.2480 0.4934 0.2777", "O": "0.1651 0.1359 0.1825; 0.0987 0.1070 0.4176; 0.1327 0.1067 0.6710; 0.0984 0.1017 0.9294; 0.0926 0.3675 0.1467; 0.1567 0.3491 0.4014; 0.0746 0.3581 0.6479; 0.1508 0.3518 0.8970; 0.1409 0.6294 0.1505; 0.1026 0.6177 0.4086; 0.1383 0.6120 0.6599; 0.0968 0.6093 0.9061; 0.0888 0.8754 0.1192; 0.1731 0.8458 0.3640; 0.0729 0.8513 0.6219; 0.1681 0.8451 0.8628; 0.4104 0.1292 0.1535; 0.3506 0.1284 0.4064; 0.3891 0.1199 0.6549; 0.3513 0.1333 0.9052; 0.3455 0.3856 0.1235; 0.4240 0.4118 0.3827; 0.3241 0.3612 0.6505; 0.4063 0.3987 0.8770; 0.3971 0.6433 0.1516; 0.3899 0.6233 0.5905; 0.3443 0.6368 0.8813; 0.3368 0.9022 0.0975; 0.4190 0.8781 0.3634; 0.3290 0.8856 0.6182; 0.4244 0.8938 0.8536; 0.6601 0.1217 0.1362; 0.5993 0.1132 0.3892; 0.6357 0.1168 0.6402; 0.5963 0.1358 0.8867; 0.5837 0.3657 0.1157; 0.6727 0.3501 0.3577; 0.5695 0.3615 0.6005; 0.6499 0.3758 0.8628; 0.6515 0.6192 0.1392; 0.5991 0.6075 0.3951; 0.6348 0.6122 0.6417; 0.5956 0.6340 0.8888; 0.5962 0.8713 0.1288; 0.6725 0.8579 0.3749; 0.5796 0.8549 0.6193; 0.6624 0.8877 0.8927; 0.9191 0.1034 0.1515; 0.8513 0.1375 0.3970; 0.8847 0.1467 0.6514; 0.8489 0.1415 0.8984; 0.8393 0.3775 0.1261; 0.9188 0.3936 0.3722; 0.8194 0.4045 0.6126; 0.9021 0.3906 0.8748; 0.9007 0.6189 0.1515; 0.8516 0.6370 0.3983; 0.8908 0.6396 0.6493; 0.8510 0.6397 0.8964; 0.8455 0.8637 0.1470; 0.9181 0.8942 0.3838; 0.8247 0.8966 0.6331; 0.9157 0.8948 0.8928"}}, "notes_on_the_results": {"doubts": ["In LDA the band with the layers changing roles settled on another way than in r²SCAN+rVV10, so its top (56.7 meV per formula unit) isn't counted as this route's barrier.", "On the route across the cation planes, in r²SCAN+rVV10, r²SCAN, PBEsol and LDA, an atom ends on another site than its own, as when it fills a vacancy. That hop is part of the route's energies and of the charge that it moves."]}, "run_times": ["tighter r²SCAN+rVV10 relaxations of the phases in our DFT code, 15 runs (95 atoms): 65 to 216 s each on 8 vCPUs (Intel Xeon).", "one route's r²SCAN+rVV10 relaxations and elastic bands in our DFT code, with starts and steps from PET-MAD, 5 runs (95 atoms): 753 to 4,637 s each on 8 vCPUs (AMD EPYC, Intel Xeon).", "a search for paths with PET-MAD, and its r²SCAN+rVV10 saddles in our DFT code, 2 runs (95 atoms): 2,079 to 2,680 s each on 16 vCPUs (Intel Xeon).", "r²SCAN+rVV10 single points in our DFT code, with a search for lower electronic states and Bader charges (95 atoms): 5,691 s on 8 vCPUs (Intel Xeon).", "the phases, bands and saddle relaxed again in r²SCAN, in our DFT code, with steps from PET-MAD (95 atoms): 2,656 s on 8 vCPUs (Intel Xeon).", "tighter r²SCAN relaxations of the phases in our DFT code (95 atoms): 215 s on 8 vCPUs (AMD EPYC).", "r²SCAN single points in our DFT code, with a search for lower electronic states (95 atoms): 1,087 s on 8 vCPUs (AMD EPYC).", "the phases, bands and saddle relaxed again in PBEsol, in our DFT code, with steps from PET-MAD (95 atoms): 1,514 s on 8 vCPUs (AMD EPYC).", "tighter PBEsol relaxations of the phases in our DFT code (95 atoms): 874 s on 8 vCPUs (Intel Xeon).", "PBEsol single points in our DFT code, with a search for lower electronic states (95 atoms): 373 s on 8 vCPUs (AMD EPYC).", "the phases, bands and saddle relaxed again in LDA, in our DFT code, with steps from PET-MAD (95 atoms): 2,242 s on 8 vCPUs (AMD EPYC).", "tighter LDA relaxations of the phases in our DFT code (95 atoms): 197 s on 8 vCPUs (AMD EPYC).", "LDA single points in our DFT code, with a search for lower electronic states (95 atoms): 483 s on 8 vCPUs (AMD EPYC).", "HSE06 single points in our DFT code, with a search for lower electronic states (95 atoms): 8,139 s on 16 vCPUs (Intel Xeon).", "r²SCAN+rVV10 single points in our DFT code, with a search for lower electronic states and Berry phases (95 atoms): 3,538 s on 8 vCPUs (Intel Xeon).", "r²SCAN single points in our DFT code, with a search for lower electronic states and Berry phases (95 atoms): 3,791 s on 8 vCPUs (AMD EPYC).", "PBEsol single points in our DFT code, with a search for lower electronic states and Berry phases (95 atoms): 5,323 s on 8 vCPUs (Intel Xeon).", "LDA single points in our DFT code, with a search for lower electronic states and Berry phases (95 atoms): 1,514 s on 8 vCPUs (AMD EPYC).", "r²SCAN+rVV10 single points in our DFT code, with a search for lower electronic states, 3 runs (95 atoms): 323 to 725 s each on 8 vCPUs (AMD EPYC, Intel Xeon).", "HSE06 single points in our DFT code, with a search for lower electronic states (95 atoms): 119 s on one H100."]}